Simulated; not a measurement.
{"material": "amorphous Si₆₇B₃₃ oxynitride with 14% N", "nominal_atomic_percent": {"B": 12.15, "N": 8.84, "O": 54.32, "Si": 24.68}, "how_its_cells_were_made": "The learned potential PET-MAD-S 1.6 cooled 6 melts of about 101 atoms (starting temperature 4100 to 4500 K) at 110 to 120 K/ps, with its pressure corrected to DFT's, to 45% of their starting temperature, and then to 300 K in a few ps. VASP, in r²SCAN+rVV10 without spin, then relaxed each glass's atoms and volume at 0 K. Springs kept the hot anions from pairing. So fast a quench leaves more disorder than a real glass has, and the composition may really crystallise or unmix.", "cell": "Number 4 of 6. One cell's values scatter about the glass's.", "atoms_in_the_cell": {"B": 13, "N": 9, "O": 56, "Si": 25}, "structure": {"method": "A learned potential's quench, last relaxed in r²SCAN+rVV10 by our DFT code.", "cubic_cell_side_angstrom": 11.074, "positions_angstrom": {"B": [[6.17, 9.75, 2.18], [3.72, 4.19, 5.89], [5.09, 7.92, 1.35], [8.93, 7.9, 8.61], [10.04, 2.33, 2.65], [9.37, 9.24, 6.68], [4.57, 10.63, 3.55], [6.22, 1.45, 10.17], [7.82, 11.01, 5.91], [0.52, 9.44, 3.15], [7.24, 7.58, 2.21], [11.05, 10.4, 5.25], [0.11, 4.59, 8.39]], "N": [[10.69, 9.24, 6.06], [6.2, 6.95, 1.45], [5.75, 5.68, 10.09], [5.43, 9.33, 1.04], [5.83, 10.93, 2.94], [8.64, 8.05, 7.2], [9.67, 2.76, 4.01], [9.26, 2.56, 1.41], [3.73, 7.69, 1.68]], "O": [[0.76, 6.75, 6.76], [0.36, 5.23, 4.6], [4.46, 10.53, 4.91], [3.66, 2.82, 5.96], [6.42, 4.39, 7.77], [2.59, 4.97, 6.03], [4.4, 5.06, 1.42], [1.38, 5.03, 8.99], [8.18, 4.52, 2.95], [9.01, 5.15, 0.41], [6.91, 8.59, 9.98], [6.77, 4.1, 0.91], [1.95, 2.66, 7.93], [1.35, 9.07, 2.14], [9.58, 8.5, 0.69], [7.37, 1.6, 10.88], [4.62, 8.42, 9.79], [7.02, 8.84, 2.76], [1.26, 7.62, 4.42], [9.57, 8.96, 9.19], [6.33, 8.84, 5.87], [7.05, 2.22, 3.52], [10.28, 9.04, 3.11], [7.5, 3.79, 5.5], [10.61, 0.58, 5.46], [1.94, 7.78, 9.52], [9.41, 11.07, 10.9], [2.27, 5.89, 0.24], [10.09, 4.5, 9.16], [0.89, 10.23, 4.21], [6.56, 0.3, 6.35], [2.25, 5.69, 2.86], [7.06, 6.25, 5.81], [0.12, 1.56, 2.84], [5.69, 2.61, 9.62], [3.5, 10.26, 2.81], [2.41, 2.99, 10.62], [3.92, 4.24, 8.65], [2.88, 9.77, 0.17], [8.65, 6.71, 9.27], [1.18, 2.49, 5.3], [10.95, 6.56, 10.45], [4.92, 4.79, 5.64], [8.17, 0.27, 2.04], [0.09, 4.35, 7.07], [8.68, 10.43, 6.77], [10.95, 6.65, 2.33], [2.41, 0.5, 6.5], [6.06, 7.21, 7.89], [8.46, 7.06, 2.48], [0.49, 9.76, 10.54], [4.47, 10.08, 7.38], [2.27, 8.92, 6.47], [8.13, 0.06, 4.6], [5.7, 0.13, 10.04], [2.29, 10.27, 8.75]], "Si": [[7.27, 0.64, 3.35], [9.99, 9.58, 10.62], [1.42, 6.37, 10.07], [0.91, 6.3, 3.51], [2.28, 2.09, 6.44], [2.85, 10.21, 7.26], [5.64, 9.6, 10.44], [2.91, 9.25, 1.71], [6.45, 4.8, 6.2], [5.49, 4.19, 9.08], [8.09, 3.36, 4.08], [3.15, 6.06, 1.58], [1.93, 9.36, 10.01], [8.61, 1.09, 0.71], [2.57, 3.49, 9.19], [1.0, 5.27, 6.09], [5.87, 7.35, 9.47], [9.83, 7.83, 2.13], [8.33, 4.05, 1.4], [5.83, 5.41, 0.73], [9.61, 5.72, 10.13], [5.47, 10.2, 6.13], [7.06, 7.62, 6.67], [0.96, 8.14, 5.95], [11.01, 1.83, 4.5]]}}, "density": {"method": "The volume that VASP's r²SCAN+rVV10 gave after the learned potential's quench.", "known_error": "It was 4% from the measured density (root mean square) in 45 oxide glasses and dense films.", "g_per_cm3": 2.28}, "thermal_conductivity": {"method": "Calculated by the harmonic theory of Allen and Feldman, in r²SCAN+rVV10 without spin, by our plane-wave PAW DFT code. That relaxed the cell's atoms again at its volume, to 0.003 eV/Å, and found its force constants by perturbation theory, at 500 eV and Γ. They were interpolated to 4×4×4 wavevectors, with the long-ranged forces of the Born charges. A mode's diffusivity sums its couplings to the others by the heat flux, and we gave that sum's delta function a Gaussian's standard deviation of 1.7 meV, which is four spacings of the lower half of the modes. The modes have Bose–Einstein statistics, and the structure is frozen at every temperature. Anharmonicity, the long free paths of sound waves, any electrons' heat and a film's interfaces are left out.", "known_error": "It usually reads low, and it failed its check on films. For about 55 bulk oxide glasses at room temperature, it gave a median 0.8 of the measured value, and 0.65 to 1.1 for eight in ten. About a quarter of those were measured as diffusivities, which we multiplied by our own heat capacities. For 19 oxide and nitride films the median was 0.8 too, but that range was 0.5 to 1.6, and it predicted the changes between one laboratory's films no better than assuming none. In–Zn and In–Ga–Zn oxides read 0.45 to 0.75, and no oxide of Hf or Zr could be checked. Other temperatures are nearly unchecked, and the cold values can be much lower still, as Si₃N₄'s was at 100 K.", "at_300_k_w_per_m_k": 0.84, "along_x_y_and_z_at_300_k_w_per_m_k": [0.898, 0.811, 0.812], "by_temperature_w_per_m_k": {"100 K": 0.386, "150 K": 0.554, "200 K": 0.677, "250 K": 0.769, "300 K": 0.84, "400 K": 0.942, "500 K": 1.01, "600 K": 1.05}}, "dielectric_response": {"method": "Perturbation theory in r²SCAN+rVV10 by our DFT code, on a shifted 2×2×2 mesh, with the ions' part from the harmonic modes at Γ. One soft mode can dominate that part in a cell.", "known_error": "These weren't themselves checked against measurements. In 356 oxide cells both constants were a median 2% above those of a method in VASP, whose static constant erred by about 25% against measured oxides. That one was 1.6 to 1.8 times too high for five of nine films with much La or Zr, and only 0.4 to 0.6 of the four highest measured constants, those of Nb₂O₅, SrTa₂O₆, LaLuO₃ and a bismuth borate.", "electronic_dielectric_constant": 2.38, "static_dielectric_constant": 4.28, "mean_born_charges_e": {"B": 2.11, "N": -1.88, "O": -1.63, "Si": 3.23}}, "run_times": ["r²SCAN+rVV10 relaxation, perturbation theory with a field and Allen–Feldman sums in our DFT code (103 atoms): 426 s on 16 vCPUs (AMD EPYC)."]}